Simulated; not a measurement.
{"formula": "BaCa5Mg2", "space_group": "Immm", "property": "plasma frequency and Fermi velocity", "method": {"name": "r²SCAN", "program": "The DFT code and BoltzTraP2 26.3.1", "known_error": "In our tests on 28 metals, its plasma frequencies missed the measured ones by 13% in the median and were mostly too high, most of all in the magnets Fe and FeSn, at 1.7 and 2.6 times the measured."}, "notes": ["BoltzTraP2 interpolated the bands from 1862 irreducible k-points. The sums over the Fermi surface are at 300 K, without spin–orbit coupling, averaged over magnetic domains. The plasma frequency is Drude's, unscreened. All electrons are taken to have one mean free path λ, which isn't calculated. Correlations that make electrons heavier are left out.", "These are the figures of the magnetic order that is given, and can change much with that order."], "caution": "The crystal's structure or ground state is in some doubt; see the notes after the results.", "values": {"plasma_frequency_eV": 1.82, "rms_fermi_velocity_1e5_m_per_s": 2.35, "resistivity_times_mean_free_path_1e-16_ohm_m2": 38.0, "lowest_plasma_frequency_eV": 1.6, "highest_plasma_frequency_eV": 2.1, "resistivity_times_mean_free_path_along_best_axis_1e-16_ohm_m2": 30.8, "resistivity_times_mean_free_path_along_worst_axis_1e-16_ohm_m2": 47.2}, "structure": {"cell": {"a": 4.059, "b": 11.339, "c": 14.259}, "sites": [["Ba", "2a", 0, 0, 0], ["Ca", "2d", 0.5, 0, 0.5], ["Ca", "8l", 0, 0.2129, 0.3578], ["Mg", "4j", 0.5, 0, 0.2423]], "relaxed_in": "r²SCAN", "starting_structure": "a calculated one from the Alexandria database"}, "ground_state": {"method": "r²SCAN", "program": "dft", "energy_above_hull_meV_per_atom": 67, "magnetic_order": "antiferromagnetic"}, "notes_on_the_results": {"notes": ["The plasma frequency is 2.10 eV along a, 1.74 along b and 1.60 along c, with a root mean square of 1.82. On their own k-mesh, these sums have 0.95 states per eV and atom at the Fermi level.", "The resistivity times λ is 30.8 × 10⁻¹⁶ Ω m² along a, 39.7 along b and 47.2 along c, with a harmonic mean of 38.0.", "The remaining notes are on the crystal's structure and ground state.", "DFT often gives a metal weak moments that the real one lacks, so this one's may not be real.", "In its magnetic order, a distortion strains the crystal by up to 0.3%, which is averaged out in the structure that is given."]}, "run_times": {"this_property": ["r²SCAN single point with band energies, 11 runs (16 atoms, 160 k-points, spin-polarised): from 2.9 min (bands at 91 k-points) to 7.8 min (bands at 620 k-points) on 16 vCPUs (Intel Xeon), summing to 62 min.", "BoltzTraP2, band interpolation and Boltzmann transport, 5 runs (16 atoms): from 4 s (24 bands, 43 irreducible k-points) to 18 s (26 bands, 1,862 irreducible k-points) on 4 vCPUs, summing to 35 s.", "Together these used 17 vCPU-hours."]}}